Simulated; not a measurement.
{"conductor": "Al3Ti (D022)", "space_group": "I4/mmm (139)", "shape": "a free-standing wire along [110]", "atoms_in_the_bare_cut's_repeat": "Al36Ti12", "nominal_diameter_nm_at_r²SCAN's_lattice": 1.33, "series": ["The wires of Al3Ti (D022) along [110]", "Conductors' bare wires of about 1.25 nm in diameter"], "about": "The ballistic conductance counts the channels that are open along the current, with the atoms at rest. It's the most that this perfect periodic structure could pass, with ideal contacts, and isn't a resistivity: a real line conducts far less once it's longer than a mean free path, and roughness can scatter its surface's states most.", "method": "Plane-wave PAW DFT in VASP, in r²SCAN, PBEsol and RPBE, at 450 eV, with the datasets Al and Ti_pv, about 11 Å of vacuum and no dipole correction. The structure is r²SCAN's, and in PBEsol and RPBE it's scaled evenly to that method's own bulk volume, without being relaxed again. The self-consistent run, which gives the work function, has a Gaussian smearing of 0.06 eV, and k-points that span 60 Å or more. In its fixed potential we took the bands and their slopes at 36 k-points in r²SCAN, on a mesh that is 3 times as fine near the Fermi level. Our own script then continued each level linearly across its cell of that mesh, found the chemical potential at 300 K, and averaged the number of open channels over the electrons' energies. The bulk's values are calculated likewise, along the same direction. The nominal diameter and cross-section are those of a cylinder that holds the conductor's atoms at the bulk's mean volume for an atom. The excess energy is at 0 K, over as much of the bulk crystal as its atoms make. 1 fΩ m² is 10⁻¹⁵ Ω m², and one quantum is 77.5 µS.", "structure_found_by": "Of the round cuts of about this diameter through the crystal, we took the one that breaks the fewest bonds for its girth and keeps near the formula, by a count of bonds and not by DFT. It keeps r²SCAN's bulk lattice along its axis, in the shortest repeat. PBEsol relaxed all its atoms, both as cut and from a shaken start with no symmetry. The shaken one ended no lower, to within 13 meV, so r²SCAN then relaxed the other. Longer repeats and other packings weren't searched, so it needn't be the lowest form, and a real wire might reconstruct or break up. r²SCAN's relaxation has 0.1 eV of smearing, and k-points that span 80 Å or more. With those it also tried a start with parallel moments and one with mixed signs. The cell is 0.298 eV lower with moments, so it was relaxed again with them, and the other methods start from those. Each method's final run also started from larger moments, whose state is taken, with no further relaxation, if it's over 3 meV lower. Another magnetic order may be lower still.", "tests": "Our sums gave free electrons' exact conductance within 1% in one, two and three dimensions, but they can miscount at a node or a small gap, usually upwards, unless the mesh there is very fine. Several metals' bulk conductances are within about 1% of those that a second code, our DFT code, gave by another method, and CoSi's and CuAl2's within 3%. A finer mesh moved most tested bulks' by at most about 1%. In six wires, of Cu, Ru, Mo, NiAl, CoSi and NbAs, a cutoff of 600 eV, 5 Å more vacuum or denser k-points in the self-consistent run moved r²SCAN's conductance by at most 1.3%, its excess energy by 0.2% and its work function by 0.09 eV (2%). Two other settings matter more. ", "lab_check": "The conductance hasn't been checked against measurements. The work functions missed our check, on 24 clean faces of ten elements, in films of 1.5 nm or more, against Derry, Kern and Worth's recommended values (as arXiv:1902.07811 quotes them). On average r²SCAN's were 0.28 eV (5.9%) off, PBEsol's 0.20 eV (4.2%) and RPBE's 0.41 eV (8.7%), mostly too low, where our mark was 5%. Their changes between faces were 38 to 43% off, against a mark of 35%, though about 89% had the right sign.", "doubts": ["Some of these results are doubtful; see the notes after them."], "results": {"r²SCAN": {"ballistic_conductance_along": {"[110]": {"in_quanta_of_2e2_over_h": 4.81, "per_area_of_the_cross_section_per_fOhm_m2": 0.269, "the_bulk's_per_fOhm_m2": 0.494, "over_the_bulk's": 0.544, "quanta_with_the_chemical_potential_shifted_by_eV": {"-0.2": 5.44, "-0.1": 5.03, "+0.1": 4.43, "+0.2": 3.88}, "percent_in_the_up_spin": 48, "conductivity_over_the_bulk's_if_all_states_had_one_lifetime": 0.193}}, "density_of_states_at_the_chemical_potential_per_eV_and_atom_of_the_conductor": 0.517, "the_bulk's_density_of_states": 0.395, "work_function_eV": 4.1, "excess_energy_eV_per_atom": 0.535, "excess_energy_per_nominal_surface_J_m2": 1.82, "moments_in_the_atoms'_spheres_muB": {"least": -0.19, "most": 1.4, "sum": 5.45}}, "PBEsol": {"lengths_scaled_by": 0.999, "ballistic_conductance_along": {"[110]": {"in_quanta_of_2e2_over_h": 6.1, "per_area_of_the_cross_section_per_fOhm_m2": 0.341, "the_bulk's_per_fOhm_m2": 0.49, "over_the_bulk's": 0.697, "quanta_with_the_chemical_potential_shifted_by_eV": {"-0.2": 5.15, "-0.1": 5.04, "+0.1": 5.8, "+0.2": 4.71}, "percent_in_the_up_spin": 57, "conductivity_over_the_bulk's_if_all_states_had_one_lifetime": 0.246}}, "density_of_states_at_the_chemical_potential_per_eV_and_atom_of_the_conductor": 0.722, "the_bulk's_density_of_states": 0.424, "work_function_eV": 4.08, "excess_energy_eV_per_atom": 0.556, "excess_energy_per_nominal_surface_J_m2": 1.9, "moments_in_the_atoms'_spheres_muB": {"least": -0.53, "most": 0.89, "sum": 1.63}}, "RPBE": {"lengths_scaled_by": 1.0133, "ballistic_conductance_along": {"[110]": {"in_quanta_of_2e2_over_h": 5.36, "per_area_of_the_cross_section_per_fOhm_m2": 0.291, "the_bulk's_per_fOhm_m2": 0.479, "over_the_bulk's": 0.609, "quanta_with_the_chemical_potential_shifted_by_eV": {"-0.2": 5.8, "-0.1": 5.4, "+0.1": 5.1, "+0.2": 4.02}, "percent_in_the_up_spin": 63, "conductivity_over_the_bulk's_if_all_states_had_one_lifetime": 0.185}}, "density_of_states_at_the_chemical_potential_per_eV_and_atom_of_the_conductor": 0.727, "the_bulk's_density_of_states": 0.438, "work_function_eV": 3.95, "excess_energy_eV_per_atom": 0.472, "excess_energy_per_nominal_surface_J_m2": 1.57, "moments_in_the_atoms'_spheres_muB": {"least": -0.03, "most": 1.04, "sum": 2.88}}}, "agreement_on_the_conductance_per_area": {"[110]": {"range_across_methods_as_percent_of_their_mean": 24, "it_is": "below the bulk's in every method"}}, "inside_the_wire": {"about": "In r²SCAN. The shares of the conductance along [110] weigh each state by its projections on the atoms' spheres, which favour d orbitals.", "a_bond_joins_atoms_of_the_ideal_cut_within_A": 3.24, "percent_of_the_bulk's_bonds_lost": 19, "mean_change_in_a_bond's_length_percent": -0.9, "widest_distance_across_between_nuclei_A": 12.3, "percent_of_atoms_that_lost_a_bond": 58, "percent_of_the_conductance_on_those": 60}, "structure_in_r²SCAN": {"repeat_A": [[5.4056, 0.0, 0.0]], "currents'_directions": {"[110]": [1.0, 0.0, 0.0]}, "atoms_A": [["Ti", 0.0, 5.293, 9.216], ["Al", 2.703, 5.254, 9.213], ["Al", 1.346, 6.578, 11.328], ["Al", 4.059, 6.578, 11.328], ["Al", 4.058, 3.901, 11.336], ["Al", 1.348, 3.901, 11.336], ["Ti", 2.703, 7.928, 9.172], ["Al", 0.0, 7.95, 9.187], ["Al", 4.063, 6.629, 7.09], ["Al", 1.343, 6.629, 7.09], ["Ti", 2.703, 2.595, 9.218], ["Al", 0.0, 2.625, 9.219], ["Al", 1.341, 3.921, 7.101], ["Al", 4.065, 3.921, 7.101], ["Ti", 2.703, 5.196, 13.448], ["Al", 0.0, 5.25, 13.424], ["Al", 4.051, 9.246, 11.314], ["Al", 1.354, 9.246, 11.314], ["Ti", 0.0, 7.936, 13.464], ["Al", 2.703, 7.909, 13.399], ["Al", 1.296, 9.437, 7.149], ["Al", 4.109, 9.437, 7.149], ["Al", 1.315, 1.199, 11.289], ["Al", 4.091, 1.199, 11.289], ["Ti", 0.0, 2.567, 13.383], ["Al", 2.703, 2.318, 13.391], ["Ti", 0.0, 10.602, 9.259], ["Al", 2.703, 10.808, 9.128], ["Ti", 2.703, 5.273, 5.017], ["Al", 0.0, 5.267, 5.058], ["Al", 4.107, 1.147, 7.174], ["Al", 1.299, 1.147, 7.174], ["Ti", 0.0, 7.954, 5.057], ["Al", 2.703, 8.16, 5.244], ["Al", 4.056, 6.576, 15.48], ["Al", 1.35, 6.576, 15.48], ["Ti", 0.0, -0.041, 9.24], ["Al", 2.703, -0.238, 9.208], ["Ti", 0.0, 2.582, 5.078], ["Al", 2.703, 2.391, 5.239], ["Al", 1.331, 3.745, 15.386], ["Al", 4.074, 3.745, 15.386], ["Ti", 2.703, 10.623, 13.352], ["Al", 0.0, 10.833, 13.436], ["Al", 1.357, 11.899, 11.281], ["Al", 4.049, 11.899, 11.281], ["Al", 1.378, 9.403, 15.344], ["Al", 4.027, 9.403, 15.344]], "their_moments_muB": [0.06, 0.0, 0.0, 0.0, 0.0, 0.0, 0.56, -0.01, 0.0, 0.0, 0.1, 0.0, 0.0, 0.0, -0.17, 0.0, 0.0, 0.0, 0.1, 0.0, 0.0, 0.0, 0.0, 0.0, 0.12, 0.0, 0.21, 0.01, 1.03, 0.0, -0.01, -0.01, 1.37, 0.0, 0.0, 0.0, 0.79, 0.01, 1.32, 0.0, -0.01, -0.01, -0.03, 0.0, 0.0, 0.0, -0.01, -0.01]}, "notes_on_the_results": {"doubts": ["It has moments in r²SCAN, unlike the bulk in these runs. r²SCAN tends to overestimate a metal's moments, so they may be too large or spurious."]}, "run_times": ["r²SCAN relaxation of a bulk crystal, in VASP, 2 runs (4 atoms): 65 to 144 s each on 16 vCPUs (AMD EPYC).", "r²SCAN bands of a bulk crystal, in VASP (4 atoms): 1,360 s on 32 vCPUs (Intel Xeon).", "PBEsol relaxation of a bulk crystal, in VASP, 2 runs (4 atoms): 24 to 29 s each on 16 vCPUs (AMD EPYC, Intel Xeon).", "PBEsol bands of a bulk crystal, in VASP (4 atoms): 480 s on 32 vCPUs (AMD EPYC).", "RPBE relaxation of a bulk crystal, in VASP, 2 runs (4 atoms): 26 to 50 s each on 16 vCPUs (AMD EPYC).", "RPBE bands of a bulk crystal, in VASP (4 atoms): 1,020 s on 32 vCPUs (AMD EPYC).", "PBEsol relaxation of a wire, in VASP, 2 runs (48 atoms): 729 to 1,080 s each on 32 vCPUs (AMD EPYC).", "r²SCAN relaxation of a wire, in VASP, 2 runs (48 atoms): 2,107 to 2,948 s each on 32 vCPUs (AMD EPYC, Intel Xeon).", "r²SCAN single point of a wire, in VASP, 3 runs (48 atoms): 1,655 to 4,154 s each on 32 vCPUs (AMD EPYC, Intel Xeon).", "r²SCAN relaxation of a wire, in VASP, which ended unfinished (48 atoms): 7,553 s on 32 vCPUs (AMD EPYC).", "r²SCAN bands of a wire, in VASP (48 atoms): 5,925 s on 32 vCPUs (AMD EPYC).", "r²SCAN single point of a bulk crystal, in VASP (4 atoms): 271 s on 16 vCPUs (Intel Xeon).", "PBEsol bands of a wire, in VASP (48 atoms): 7,830 s on 32 vCPUs (Intel Xeon).", "PBEsol single point of a wire, in VASP (48 atoms): 2,846 s on 32 vCPUs (AMD EPYC).", "PBEsol single point of a bulk crystal, in VASP (4 atoms): 86 s on 16 vCPUs (Intel Xeon).", "RPBE bands of a wire, in VASP (48 atoms): 16,234 s on 32 vCPUs (Intel Xeon).", "RPBE single point of a wire, in VASP (48 atoms): 945 s on 32 vCPUs (AMD EPYC).", "RPBE single point of a bulk crystal, in VASP (4 atoms): 83 s on 16 vCPUs (AMD EPYC)."]}